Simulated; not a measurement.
{"formula": "C11H19NO5", "space_group": "P2_1", "property": "orbital make-up of the electronic states", "method": {"name": "r²SCAN+rVV10, with Löwdin's projections of the states", "program": "our DFT code", "known_error": "In our tests on 61 crystals, our DFT code and VASP agreed within 0.05 eV on a centre and 1 point on a share nine times in ten, but another choice of orbitals often changes a share by 10 to 60% of itself, and typically moves a centre by 0.1 eV, or by 0.3 for an early metal's d and 0.7 for a metal's p."}, "notes": ["Our DFT code projects the states on free atoms' orbitals, made orthogonal by Löwdin's method, and our own script averages over energy, so counts and shares are approximate.", "A shell's centre is the mean energy of the middle 80% of its filled states, over all its element's atoms, and its marks are the means around their 10% and 90% points. Its count includes its share of the bonds, so a formally empty shell has one too.", "Energies are from the valence-band top, and states are counted down to −12 eV. A shell may have gaps between its marks, so its centre is a mean and needn't be a level. Weight in a distant band can pull a mark far out, and the centre too.", "The shares of the highest filled and the lowest empty state are means over any states that are degenerate with them. Those within 0.3 eV can differ, since a flatter band nearby can outweigh that state.", "The rest of the states lies in shells that aren't named, such as most elements' outer s, or in no orbital, as between the atoms.", "The remaining notes are on the crystal's structure and ground state.", "In a crystal of molecules, the gap in r²SCAN+rVV10 was typically 35 to 45% narrower than by G₀W₀ in our tests."], "caution": "Some of these results are doubtful; see the notes after them.", "values": {"filled_shells": {"C 2p": {"electrons_per_atom": 2.7, "centre_eV": -4.73, "lower_mark_eV": -8.4, "upper_mark_eV": -2.3}, "H 1s": {"electrons_per_atom": 0.7, "centre_eV": -4.85, "lower_mark_eV": -10.0, "upper_mark_eV": -2.2}, "O 2p": {"electrons_per_atom": 4.6, "centre_eV": -3.63, "lower_mark_eV": -8.2, "upper_mark_eV": -0.7}, "N 2p": {"electrons_per_atom": 3.5, "centre_eV": -4.72, "lower_mark_eV": -10.3, "upper_mark_eV": 0.0}}, "shares_within_0.3_eV_of_the_valence_band_top_percent": {"O 2p": 42, "N 2p": 35, "C 2p": 12, "H 1s": 8, "the rest": 3}, "shares_within_0.3_eV_of_the_conduction_band_bottom_percent": {"C 2p": 49, "O 2p": 31, "H 1s": 11, "the rest": 9}, "shares_of_the_highest_filled_state_percent": {"O 2p": 41, "N 2p": 37, "C 2p": 10, "H 1s": 8, "the rest": 3}, "shares_of_the_lowest_empty_state_percent": {"C 2p": 44, "O 2p": 27, "H 1s": 15, "the rest": 14}}, "structure": {"cell": {"a": 6.3, "b": 9.348, "c": 10.006, "beta": 90.84}, "sites": [["C", "2a", 0.0415, 0, 0.4476], ["C", "2a", 0.1291, 0.4182, 0.2761], ["C", "2a", 0.1366, 0.353, 0.0385], ["C", "2a", 0.1881, 0.4768, 0.5128], ["C", "2a", 0.2754, 0.2461, 0.9654], ["C", "2a", 0.2988, 0.6163, 0.4801], ["C", "2a", 0.3075, 0.3953, 0.6212], ["C", "2a", 0.323, 0.133, 0.0718], ["C", "2a", 0.3666, 0.2264, 0.1943], ["C", "2a", 0.3882, 0.7383, 0.1404], ["C", "2a", 0.4058, 0.7822, 0.8011], ["H", "2a", 0.0312, 0.8245, 0.9693], ["H", "2a", 0.0398, 0.054, 0.3506], ["H", "2a", 0.1275, 0.0661, 0.5196], ["H", "2a", 0.1228, 0.8976, 0.4375], ["H", "2a", 0.1605, 0.4613, 0.0008], ["H", "2a", 0.1805, 0.069, 0.0882], ["H", "2a", 0.1977, 0.2024, 0.8757], ["H", "2a", 0.2196, 0.6695, 0.3964], ["H", "2a", 0.2298, 0.293, 0.6408], ["H", "2a", 0.2393, 0.9503, 0.7671], ["H", "2a", 0.2929, 0.6866, 0.5669], ["H", "2a", 0.2759, 0.8128, 0.1847], ["H", "2a", 0.311, 0.4579, 0.7132], ["H", "2a", 0.3007, 0.6646, 0.0747], ["H", "2a", 0.3435, 0.1689, 0.2881], ["H", "2a", 0.4644, 0.5968, 0.455], ["H", "2a", 0.4701, 0.3744, 0.5905], ["H", "2a", 0.4531, 0.0614, 0.0484], ["H", "2a", 0.4668, 0.6766, 0.2195], ["O", "2a", 0.0041, 0.0139, 0.7446], ["O", "2a", 0.2047, 0.38, 0.3963], ["O", "2a", 0.2541, 0.703, 0.8149], ["O", "2a", 0.3919, 0.9201, 0.7735], ["O", "2a", 0.4635, 0.3215, 0.931], ["N", "2a", 0.2098, 0.3394, 0.1778]], "relaxed_in": "r²SCAN+rVV10", "starting_structure": "a measured one from the Crystallography Open Database"}, "ground_state": {"method": "r²SCAN+rVV10", "program": "our DFT code", "energy_above_hull_meV_per_atom": 145, "magnetic_order": "none"}, "notes_on_the_results": {"notes": ["What a shell has below the lowest energy that is counted, as in the 2s bands of N, O and F, is left out, so its count can be short. That limit may run through a band here, so the marks and centres of N 2p may depend on it."]}, "run_times": {"this_property": ["Our DFT code, r²SCAN+rVV10 single point with density of states (72 atoms, 36 k-points, 324-point k-mesh for the density of states): 4.0 min on 16 vCPUs (Intel Xeon)."]}}